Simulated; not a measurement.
{"formula": "CuBr", "space_group": "F-43m", "property": "band gap under pressure", "method": {"name": "r²SCAN, from cells of slightly less and more volume with the shape and atoms relaxed, at 0 K", "program": "dft", "known_error": "In our tests of r²SCAN on nine mostly stiff crystals without moments, the gap's dE/d ln V was on average 1.0 eV from the measured one and its dE/dP 7 meV per GPa, though a soft crystal's error per GPa can be many times that."}, "notes": ["The remaining notes are on the crystal's structure and ground state.", "Another structure of this formula, one from Alexandria in space group I4/m, lies 42 meV per atom below the crystal.", "A real form can lie above another if it is made at high pressure or temperature. DFT can also misrank two forms, as r²SCAN puts rutile above anatase, and hcp Co above bcc.", "r²SCAN binds monovalent Cu in halides too weakly against divalent Cu and the metal, by 0.3 to 0.5 eV for each Cu atom in our tests against measurement. So it makes the real CuCl, CuBr and CuI unstable, and halides with less Cu too stable.", "r²SCAN puts Cu's and Ag's filled d levels too high, so such a compound's gap is typically 1 to 2 eV too narrow, and can close."], "values": {"gap_slope_with_pressure_meV_per_GPa": 38.5, "gap_slope_with_log_volume_eV": -1.91, "least_direct_gap_slope_with_log_volume_eV": -1.91, "hydrostatic_bulk_modulus_GPa": 49.7}, "measured": ["The measured bulk modulus is 36.6 GPa (quoted by Gopakumar et al., arXiv:1612.07068, 2016).", "Crystals usually soften as they warm, so a modulus that is measured at room temperature tends to lie below the true one at 0 K.", "Measured: bulk modulus 36.6 GPa (powder, high-pressure neutron diffraction).", "Measured: bulk modulus 39 GPa (zincblende)."], "structure": {"cell": {"a": 5.655}, "sites": [["Cu", "4a", 0, 0, 0], ["Br", "4c", 0.25, 0.25, 0.25]], "relaxed_in": "r²SCAN", "starting_structure": "a measured one from the Crystallography Open Database"}, "ground_state": {"method": "r²SCAN", "program": "dft", "energy_above_hull_meV_per_atom": 48, "band_gap_eV": 0.9, "magnetic_order": "none"}, "notes_on_the_results": {"notes": ["With 2% less and more volume (steps of 0.02 in ln V), and the shape and atoms relaxed, the pressure changes by +1.04 and −0.94 GPa, which is a bulk modulus of 49.7 GPa.", "The r²SCAN gap changes by +39 meV when squeezed and by −37 meV when stretched, so dE/d ln V is −1.91 eV and dE/dP is 38.5 meV per GPa.", "The gap stays direct, so the least direct gap has nearly the same slope."]}, "run_times": {"this_property": ["r²SCAN relaxation in a fixed cell, 3 runs (2 atoms, 1,024 k-points, 1 step): 5 s each on 4 vCPUs (AMD EPYC), summing to 15 s.", "r²SCAN single point with band energies, 3 runs (2 atoms, 8×8×8 k-mesh, bands at 32 k-points): 5 to 6 s each on 4 vCPUs (AMD EPYC), summing to 16 s.", "Together these used 2.1 vCPU-minutes."]}}